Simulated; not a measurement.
{"formula": "Sr3Pt2Bi4", "space_group": "C2/m", "property": "Bader charges", "method": {"name": "r²SCAN+rVV10, with Bader's analysis of the density", "program": "our DFT code", "known_error": "In our tests on over 100 crystals, our DFT code's and VASP's mean charges of an element differed by 0.01 e in the median, and by about 0.3 e at most, in perchlorates, where our DFT code's match a calculation with all the electrons."}, "notes": ["Sites are numbered by element in the order of the structure's list, and are given only where an element's atoms differ by 0.05 e or more.", "A Bader charge is not an oxidation state: in a salt it's usually smaller, and in an alloy it also counts how the atoms share the space.", "Our own script averages the atoms' charges, and gives any maximum of the density on a bond between two like atoms of a non-metal or metalloid to those atoms.", "Electrons between the atoms, as in an electride, count as an atom's unless the density has a maximum there.", "The values leave out spin–orbit coupling."], "structure": {"cell": {"a": 11.894, "b": 4.719, "c": 9.514, "beta": 99.53}, "sites": [["Sr", "2a", 0, 0, 0], ["Sr", "4i", 0.3802, 0, 0.3039], ["Pt", "4i", 0.2894, 0, 0.5833], ["Bi", "4i", 0.089, 0, 0.3741], ["Bi", "4i", 0.2929, 0, 0.8933]], "relaxed_in": "r²SCAN+rVV10", "starting_structure": "a calculated one from the Alexandria database"}, "values": {"mean_charges_e": {"Sr": 1.36, "Pt": -0.93, "Bi": -0.55}, "charges_of_unlike_sites_e": {"Bi1": -0.28, "Bi2": -0.83}, "mean_basin_volumes_Å3": {"Sr": 20.8, "Pt": 25.1, "Bi": 37.7}}, "ground_state": {"method": "r²SCAN+rVV10", "program": "our DFT code", "energy_above_hull_meV_per_atom": 68, "magnetic_order": "none"}, "run_times": {"this_property": ["Our DFT code, r²SCAN+rVV10 single point with Bader charges (9 atoms, 432 k-points): 19 s on 16 vCPUs (AMD EPYC)."]}}